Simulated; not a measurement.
{"formula": "Sn2SiS4", "space_group": "P2_1/c", "property": "spin–orbit splittings at the band edges", "method": {"name": "r²SCAN with spin–orbit coupling", "program": "dft", "known_error": "In our tests on 11 semiconductors with no atom heavier than tellurium, r²SCAN's split-off energies were typically 5% under the measured ones (in Carrier and Wei, arXiv:cond-mat/0403409), while its gaps are usually too narrow, and its spin splittings have had only one test against measurement (Sakano et al., arXiv:1205.3005)."}, "notes": ["The bands, and so the gap, were made self-consistent with spin–orbit coupling, with no atom moved.", "The crystal has an inversion, which with time reversal keeps every level twofold, so no band's spins are split.", "Coordinates of k are in the reciprocal axes of the conventional cell.", "The remaining notes are on the crystal's structure and ground state.", "A crystal with this formula and space group has been made, but this one began from another, predicted structure, and needn't have the same arrangement of atoms.", "The gap in r²SCAN+rVV10 is typically 20 to 30% too narrow, by our tests."], "values": {"r²SCAN_gap_without_the_coupling_eV": 2.13, "r²SCAN_gap_with_the_coupling_eV": 2.1, "valence_top_at": "near k = (0, 0.08, 0)", "conduction_bottom_at": "near k = (0.27, 0, −0.52)", "valence_spin_splitting_meV": 0, "valence_spin_splitting_coefficient_α_eV_Å": 0, "conduction_spin_splitting_meV": 0, "conduction_spin_splitting_coefficient_α_eV_Å": 0}, "measured": ["Measured: band gap 2.0 eV (monoclinic)."], "structure": {"cell": {"a": 8.564, "b": 6.791, "c": 12.802, "beta": 108.9}, "sites": [["Sn", "4e", 0.0582, 0.1588, 0.3745], ["Sn", "4e", 0.4268, 0.6741, 0.1251], ["Si", "4e", 0.2177, 0.2237, 0.6576], ["S", "4e", 0.0416, 0.7198, 0.9281], ["S", "4e", 0.2812, 0.0185, 0.2552], ["S", "4e", 0.2857, 0.5235, 0.2627], ["S", "4e", 0.3498, 0.1984, 0.5421]], "relaxed_in": "r²SCAN+rVV10", "starting_structure": "a guess, made by putting other elements into another crystal's structure, and relaxing or resizing it with learned potentials"}, "ground_state": {"method": "r²SCAN+rVV10", "program": "dft", "energy_above_hull_meV_per_atom": 4, "magnetic_order": "none"}, "notes_on_the_results": {"notes": ["Without the coupling, the valence edge at Γ has three levels within 218 meV. With it, the second pair of levels there lies 111 meV lower than the first, and the third 221 meV lower. The closest fit to one threefold level has a split-off energy of 33 meV. That doesn't count as a value, since unrelated levels can fit so small an energy by chance.", "Without the coupling, the conduction edge isn't a threefold level that lies clear of the other bands, so it gets no split-off energy."]}, "run_times": {"this_property": ["r²SCAN single point (28 atoms, 12 k-points): 10 s on 4 vCPUs (AMD EPYC).", "r²SCAN single point (28 atoms, 60 k-points): 13 s on 16 vCPUs (AMD EPYC).", "r²SCAN single point with band energies, 3 runs (28 atoms, 12 k-points): from 8 s (bands at 11 k-points) to 15 s (bands at 21 k-points) on 16 vCPUs (AMD EPYC), summing to 37 s.", "r²SCAN+SOC single point with band energies (28 atoms, 12 k-points, with a search for the band edges over many further k-points): 31 s on 16 vCPUs (Intel Xeon).", "Together these used 22 vCPU-minutes."]}}